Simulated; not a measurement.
{"series": "The ions of YH₃₋ₙClₙ, in the gas", "what_changes": "the number of H ligands that Cl replaces, n", "about": "These values are gathered from the members' own records, and the series may have further members that aren't given here. A pair of members is compared in the methods that have both. The methods disagree on it if two put it in opposite orders, each by more than any stated margin, and it's otherwise too close to tell if one is within that margin. Signs are counted likewise. A percentage is null where the mean size is within the margin. Agreement between methods doesn't show that they're right.", "quantities": [{"quantity": "the vertical ionisation energy, in eV", "methods_and_checks": ["Single points in PySCF, in a triple-zeta basis with diffuse functions (quadruple zeta for CCSD(T)), on ωB97X-D3(BJ) structures, with a shared spin–orbit shift and, unless the value is vertical, zero-point energy. A member may never have been made. The check that follows covers only the members that are marked as within it. On 24 measured vertical ionisation energies of transition metals' compounds (d⁰ and d¹⁰ halides and oxides, metallocenes and two carbonyls), ωB97M-V is off by a mean of 0.22 eV (2.3%), which passes the limit of 5% that was set beforehand, as do its trends."], "members": [{"member": "YH3", "ωB97M-V": 9.6, "PBE0-D3(BJ)": 9.22, "r²SCAN-D4": 9.03, "B2GP-PLYP-D3(BJ)": 9.44, "CCSD(T)": 9.58}, {"member": "YHCl2", "ωB97M-V": 10.32, "PBE0-D3(BJ)": 9.98, "r²SCAN-D4": 9.78, "B2GP-PLYP-D3(BJ)": 10.08, "CCSD(T)": 10.18}, {"member": "YCl3", "ωB97M-V": 11.57, "PBE0-D3(BJ)": 10.98, "r²SCAN-D4": 10.68, "B2GP-PLYP-D3(BJ)": 11.35, "CCSD(T)": 11.66}], "agreement": {"margin": 0.05, "all methods": {"on_each_member's_sign": {"agree": 3, "disagree": 0}, "on_each_pair's_order": {"agree": 3, "disagree": 0}}, "PBE0-D3(BJ) against ωB97M-V": {"on_each_member's_sign": {"agree": 3, "disagree": 0}, "on_each_pair's_order": {"agree": 3, "disagree": 0}, "mean_difference": -0.437, "mean_absolute_difference_as_percent_of_the_mean_size": 4.2, "mean_absolute_difference_in_changes_between_members_as_percent_of_their_mean_size": 12.7}, "r²SCAN-D4 against ωB97M-V": {"on_each_member's_sign": {"agree": 3, "disagree": 0}, "on_each_pair's_order": {"agree": 3, "disagree": 0}, "mean_difference": -0.667, "mean_absolute_difference_as_percent_of_the_mean_size": 6.4, "mean_absolute_difference_in_changes_between_members_as_percent_of_their_mean_size": 17.8}, "B2GP-PLYP-D3(BJ) against ωB97M-V": {"on_each_member's_sign": {"agree": 3, "disagree": 0}, "on_each_pair's_order": {"agree": 3, "disagree": 0}, "mean_difference": -0.207, "mean_absolute_difference_as_percent_of_the_mean_size": 2.0, "mean_absolute_difference_in_changes_between_members_as_percent_of_their_mean_size": 4.1}, "CCSD(T) against ωB97M-V": {"on_each_member's_sign": {"agree": 3, "disagree": 0}, "on_each_pair's_order": {"agree": 3, "disagree": 0}, "mean_difference": -0.0233, "mean_absolute_difference_as_percent_of_the_mean_size": 0.8, "mean_absolute_difference_in_changes_between_members_as_percent_of_their_mean_size": 11.7}}}, {"quantity": "the adiabatic ionisation energy, in eV", "methods_and_checks": ["Single points in PySCF, in a triple-zeta basis with diffuse functions (quadruple zeta for CCSD(T)), on ωB97X-D3(BJ) structures, with a shared spin–orbit shift and, unless the value is vertical, zero-point energy. A member may never have been made. Each ion has the lowest form that any start reached. Other isomers weren't searched for, and may lie lower. The check that follows covers only the members that are marked as within it. On 23 measured adiabatic ionisation energies of transition metals' compounds (small oxides, carbonyls, Cp compounds and three monofluorides), ωB97M-V is off by a mean of 0.22 eV (2.9%), which passes the limit of 5% that was set beforehand, as do its trends."], "members": [{"member": "YH3", "note": "YH3⁺ has 1 new H–H contact at a bonding distance (0.78 Å). So this value isn't comparable with an intact ion's.", "ωB97M-V": 7.47, "PBE0-D3(BJ)": 7.31, "r²SCAN-D4": 7.27, "B2GP-PLYP-D3(BJ)": 7.4, "CCSD(T)": 7.56}, {"member": "YHCl2", "ωB97M-V": 9.52, "PBE0-D3(BJ)": 9.25, "r²SCAN-D4": 9.24, "B2GP-PLYP-D3(BJ)": 9.29, "CCSD(T)": 9.49}, {"member": "YCl3", "ωB97M-V": 10.6, "PBE0-D3(BJ)": 10.4, "r²SCAN-D4": 10.32, "B2GP-PLYP-D3(BJ)": 10.6, "CCSD(T)": 10.72}], "agreement": {"margin": 0.05, "all methods": {"on_each_member's_sign": {"agree": 3, "disagree": 0}, "on_each_pair's_order": {"agree": 3, "disagree": 0}}, "PBE0-D3(BJ) against ωB97M-V": {"on_each_member's_sign": {"agree": 3, "disagree": 0}, "on_each_pair's_order": {"agree": 3, "disagree": 0}, "mean_difference": -0.21, "mean_absolute_difference_as_percent_of_the_mean_size": 2.3, "mean_absolute_difference_in_changes_between_members_as_percent_of_their_mean_size": 3.5}, "r²SCAN-D4 against ωB97M-V": {"on_each_member's_sign": {"agree": 3, "disagree": 0}, "on_each_pair's_order": {"agree": 3, "disagree": 0}, "mean_difference": -0.253, "mean_absolute_difference_as_percent_of_the_mean_size": 2.8, "mean_absolute_difference_in_changes_between_members_as_percent_of_their_mean_size": 2.6}, "B2GP-PLYP-D3(BJ) against ωB97M-V": {"on_each_member's_sign": {"agree": 3, "disagree": 0}, "on_each_pair's_order": {"agree": 3, "disagree": 0}, "mean_difference": -0.1, "mean_absolute_difference_as_percent_of_the_mean_size": 1.1, "mean_absolute_difference_in_changes_between_members_as_percent_of_their_mean_size": 7.3}, "CCSD(T) against ωB97M-V": {"on_each_member's_sign": {"agree": 3, "disagree": 0}, "on_each_pair's_order": {"agree": 3, "disagree": 0}, "mean_difference": 0.06, "mean_absolute_difference_as_percent_of_the_mean_size": 0.9, "mean_absolute_difference_in_changes_between_members_as_percent_of_their_mean_size": 4.8}}}, {"quantity": "the adiabatic electron affinity, in eV", "methods_and_checks": ["Single points in PySCF, in a triple-zeta basis with diffuse functions (quadruple zeta for CCSD(T)), on ωB97X-D3(BJ) structures, with a shared spin–orbit shift and, unless the value is vertical, zero-point energy. A member may never have been made. Each ion has the lowest form that any start reached. Other isomers weren't searched for, and may lie lower. The check that follows covers only the members that are marked as within it. On 36 measured adiabatic electron affinities of transition metals' compounds (mostly oxides and carbonyls, with only two halides), ωB97M-V is off by a mean of 0.20 eV (9.8%), which passes the limit of 12% that was set beforehand, as do its trends."], "members": [{"member": "YH3", "ωB97M-V": 0.72, "PBE0-D3(BJ)": 0.9, "r²SCAN-D4": 0.97, "B2GP-PLYP-D3(BJ)": 0.84, "CCSD(T)": 0.89}, {"member": "YHCl2", "ωB97M-V": 1.19, "PBE0-D3(BJ)": 1.32, "r²SCAN-D4": 1.37, "B2GP-PLYP-D3(BJ)": 1.28, "CCSD(T)": 1.32}, {"member": "YCl3", "ωB97M-V": 1.45, "PBE0-D3(BJ)": 1.54, "r²SCAN-D4": 1.59, "B2GP-PLYP-D3(BJ)": 1.52, "CCSD(T)": 1.55}], "agreement": {"margin": 0.05, "all methods": {"on_each_member's_sign": {"agree": 3, "disagree": 0}, "on_each_pair's_order": {"agree": 3, "disagree": 0}}, "PBE0-D3(BJ) against ωB97M-V": {"on_each_member's_sign": {"agree": 3, "disagree": 0}, "on_each_pair's_order": {"agree": 3, "disagree": 0}, "mean_difference": 0.133, "mean_absolute_difference_as_percent_of_the_mean_size": 11.9, "mean_absolute_difference_in_changes_between_members_as_percent_of_their_mean_size": 12.3}, "r²SCAN-D4 against ωB97M-V": {"on_each_member's_sign": {"agree": 3, "disagree": 0}, "on_each_pair's_order": {"agree": 3, "disagree": 0}, "mean_difference": 0.19, "mean_absolute_difference_as_percent_of_the_mean_size": 17.0, "mean_absolute_difference_in_changes_between_members_as_percent_of_their_mean_size": 15.1}, "B2GP-PLYP-D3(BJ) against ωB97M-V": {"on_each_member's_sign": {"agree": 3, "disagree": 0}, "on_each_pair's_order": {"agree": 3, "disagree": 0}, "mean_difference": 0.0933, "mean_absolute_difference_as_percent_of_the_mean_size": 8.3, "mean_absolute_difference_in_changes_between_members_as_percent_of_their_mean_size": 6.8}, "CCSD(T) against ωB97M-V": {"on_each_member's_sign": {"agree": 3, "disagree": 0}, "on_each_pair's_order": {"agree": 3, "disagree": 0}, "mean_difference": 0.133, "mean_absolute_difference_as_percent_of_the_mean_size": 11.9, "mean_absolute_difference_in_changes_between_members_as_percent_of_their_mean_size": 9.6}}}, {"quantity": "the peak of the total cross section for ionisation by electrons, in Å²", "methods_and_checks": ["The binary-encounter-Bethe (BEB) model, on PySCF's Hartree–Fock orbitals with its threshold moved to DFT's ionisation energy, or on G₀W₀'s levels from ωB97X-D3(BJ). Both have core potentials beyond Ne. On 1 measured peak cross section of a transition metal's compound, BEB on Hartree–Fock's levels is off by 0.30 Å² (2.0%), but that is too few to judge."], "members": [{"member": "YH3", "BEB on Hartree–Fock's levels": 6.95, "BEB on G₀W₀'s levels": 7.14}, {"member": "YHCl2", "BEB on Hartree–Fock's levels": 10.9, "BEB on G₀W₀'s levels": 12.1}, {"member": "YCl3", "BEB on Hartree–Fock's levels": 13.1, "BEB on G₀W₀'s levels": 14.6}], "agreement": {"BEB on G₀W₀'s levels against BEB on Hartree–Fock's levels": {"on_each_member's_sign": {"agree": 3, "disagree": 0}, "on_each_pair's_order": {"agree": 3, "disagree": 0}, "mean_difference": 0.963, "mean_absolute_difference_as_percent_of_the_mean_size": 9.3, "mean_absolute_difference_in_changes_between_members_as_percent_of_their_mean_size": 21.3}}}, {"quantity": "the mean static electronic polarisability, in Å³", "methods_and_checks": ["ωB97M-V without its VV10 term, in PySCF, with all electrons in x2c-TZVPPall and diffuse functions. The polarisability is the electronic part alone, from the dipole in small static fields. The check that follows covers only the members that are marked as within it. On 16 measured polarisabilities (of hydrides, halides, three metallocenes and OsO4), ωB97M-V is off by a mean of 0.31 Å³ (3.6%), which passes the limit of 6% that was set beforehand, as do its trends."], "members": [{"member": "YH3", "ωB97M-V": 7.7}, {"member": "YHCl2", "ωB97M-V": 10.4}, {"member": "YCl3", "ωB97M-V": 11.7}]}]}